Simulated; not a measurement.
{"series": "CFC(O)O* → CC(O)O* + F*, on the clean faces of conductors", "what_changes": "the face", "about": "These values are gathered from the members' own records, and the series may have further members that aren't given here. A pair of members is compared in the methods that have both. The methods disagree on it if two put it in opposite orders, each by more than any stated margin, and it's otherwise too close to tell if one is within that margin. Signs are counted likewise. A percentage is null where the mean size is within the margin. Agreement between methods doesn't show that they're right.", "quantities": [{"quantity": "the reaction's energy, in eV", "methods_and_checks": ["Plane-wave PAW DFT. rev-vdW-DF2 made the structures and vibrations, from starts that learned potentials proposed, and r²SCAN+rVV10, optB88-vdW and RPBE are single points on those structures. optB88-vdW is close kin to rev-vdW-DF2, so their agreement shows little, and RPBE has no dispersion, so it binds large fragments too weakly. A star marks what is adsorbed. Each fragment is alone in its cell on a clean face, where a film that grows is crowded and rough. Energies are electronic, with no zero-point energy unless they say so. Against 9 binding energies of H, O and small molecules on Ru, Rh and Ir, derived from measurements, the mean absolute error was 0.33 eV (29% of the mean size) in rev-vdW-DF2, 0.49 (43%) in r²SCAN+rVV10, 0.33 (29%) in optB88-vdW and 0.29 (25%) in RPBE. In rev-vdW-DF2, all of them were too strong. RPBE's error is mostly that of NH₃ and two alkanes, which it binds too weakly or not at all. In rev-vdW-DF2, 7 differences between them of over 0.2 eV (0.61 on average) were 25% off, and 100% had the right sign. So rev-vdW-DF2 missed our pass mark (0.2 eV and 25%, with differences under 50% off and 85% right in sign). Trends between faces are barely tested. No measured case had a halogen, a precursor or a large ligand, or was on Mo or a compound."], "members": [{"member": "Ir(111)", "rev-vdW-DF2": -0.03, "r²SCAN+rVV10": -0.07, "optB88-vdW": -0.02, "RPBE": -0.08}, {"member": "Rh(211)", "rev-vdW-DF2": -1.08, "r²SCAN+rVV10": -1.16, "optB88-vdW": -1.07, "RPBE": -1.23}, {"member": "Ru(0001)", "rev-vdW-DF2": -0.96, "r²SCAN+rVV10": -1.12, "optB88-vdW": -0.96, "RPBE": -0.92}], "agreement": {"margin": 0.05, "all methods but RPBE": {"on_each_member's_sign": {"agree": 2, "disagree": 0, "too_close_to_tell": 1}, "on_each_pair's_order": {"agree": 2, "disagree": 0, "too_close_to_tell": 1}}, "all methods": {"on_each_member's_sign": {"agree": 2, "disagree": 0, "too_close_to_tell": 1}, "on_each_pair's_order": {"agree": 2, "disagree": 0, "too_close_to_tell": 1}}, "r²SCAN+rVV10 against rev-vdW-DF2": {"on_each_member's_sign": {"agree": 2, "disagree": 0, "too_close_to_tell": 1}, "on_each_pair's_order": {"agree": 2, "disagree": 0, "too_close_to_tell": 1}, "mean_difference": -0.0933, "mean_absolute_difference_as_percent_of_the_mean_size": 13.5, "mean_absolute_difference_in_changes_between_members_as_percent_of_their_mean_size": 11.4}, "optB88-vdW against rev-vdW-DF2": {"on_each_member's_sign": {"agree": 2, "disagree": 0, "too_close_to_tell": 1}, "on_each_pair's_order": {"agree": 3, "disagree": 0}, "mean_difference": 0.00667, "mean_absolute_difference_as_percent_of_the_mean_size": 1.0, "mean_absolute_difference_in_changes_between_members_as_percent_of_their_mean_size": 1.0}, "RPBE against rev-vdW-DF2": {"on_each_member's_sign": {"agree": 2, "disagree": 0, "too_close_to_tell": 1}, "on_each_pair's_order": {"agree": 3, "disagree": 0}, "mean_difference": -0.0533, "mean_absolute_difference_as_percent_of_the_mean_size": 11.6, "mean_absolute_difference_in_changes_between_members_as_percent_of_their_mean_size": 18.1}}}, {"quantity": "the barrier, as the rise from the reactants to the highest of them, the top and the products, in eV", "methods_and_checks": ["Plane-wave PAW DFT. rev-vdW-DF2 made the structures and vibrations, from starts that learned potentials proposed, and r²SCAN+rVV10, optB88-vdW and RPBE are single points on those structures. optB88-vdW is close kin to rev-vdW-DF2, so their agreement shows little, and RPBE has no dispersion, so it binds large fragments too weakly. A star marks what is adsorbed. Each fragment is alone in its cell on a clean face, where a film that grows is crowded and rough. Energies are electronic, with no zero-point energy unless they say so. Against 15 barriers of small molecules on Ru, Rh, Ir and NiAl, derived from measurements (three are those of functionals that match molecular beams, one of them RPBE), the mean absolute error was 0.41 eV (46% of the mean size) in rev-vdW-DF2, 0.50 (55%) in r²SCAN+rVV10, 0.35 (39%) in optB88-vdW and 0.16 (18%) in RPBE. On average rev-vdW-DF2 put the 7 from the gas 0.56 eV (77%) too low, the 5 splittings on the surface 0.29 eV (31%) too low and the 3 recombinations 0.28 eV (22%) too high. In rev-vdW-DF2, 29 differences between them of over 0.2 eV (0.87 on average) were 58% off, and 86% had the right sign. So rev-vdW-DF2 missed our pass mark (0.2 eV and 25%, with differences under 50% off and 85% right in sign). RPBE met it. Trends between faces are barely tested. No measured case had a halogen, a precursor or a large ligand, or was on Mo or a silicide."], "members": [{"member": "Ir(111)", "rev-vdW-DF2": 0.57, "r²SCAN+rVV10": 0.58, "optB88-vdW": 0.55, "RPBE": 0.59}, {"member": "Rh(211)", "rev-vdW-DF2": 0.58, "r²SCAN+rVV10": 0.66, "optB88-vdW": 0.56, "RPBE": 0.51}, {"member": "Ru(0001)", "rev-vdW-DF2": 0.32, "r²SCAN+rVV10": 0.35, "optB88-vdW": 0.3, "RPBE": 0.34}], "agreement": {"margin": 0.05, "all methods but RPBE": {"on_each_member's_sign": {"agree": 3, "disagree": 0}, "on_each_pair's_order": {"agree": 2, "disagree": 0, "too_close_to_tell": 1}}, "all methods": {"on_each_member's_sign": {"agree": 3, "disagree": 0}, "on_each_pair's_order": {"agree": 2, "disagree": 1}}, "r²SCAN+rVV10 against rev-vdW-DF2": {"on_each_member's_sign": {"agree": 3, "disagree": 0}, "on_each_pair's_order": {"agree": 2, "disagree": 0, "too_close_to_tell": 1}, "mean_difference": 0.04, "mean_absolute_difference_as_percent_of_the_mean_size": 8.2, "mean_absolute_difference_in_changes_between_members_as_percent_of_their_mean_size": 26.9}, "optB88-vdW against rev-vdW-DF2": {"on_each_member's_sign": {"agree": 3, "disagree": 0}, "on_each_pair's_order": {"agree": 2, "disagree": 0, "too_close_to_tell": 1}, "mean_difference": -0.02, "mean_absolute_difference_as_percent_of_the_mean_size": 4.1, "mean_absolute_difference_in_changes_between_members_as_percent_of_their_mean_size": 0.0}, "RPBE against rev-vdW-DF2": {"on_each_member's_sign": {"agree": 3, "disagree": 0}, "on_each_pair's_order": {"agree": 2, "disagree": 0, "too_close_to_tell": 1}, "mean_difference": -0.01, "mean_absolute_difference_as_percent_of_the_mean_size": 7.5, "mean_absolute_difference_in_changes_between_members_as_percent_of_their_mean_size": 34.6}}}]}